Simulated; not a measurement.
{"formula": "Bi3InMo2O12", "space_group": "C2/c", "property": "point defect", "of": {"defect": "N on O's site", "site": ["O", "8f", 0.0854, 0.477, 0.0869]}, "method": {"name": "HSE06 supercell at one k-point, with the atoms held where r²SCAN left them after a search in PBEsol, and corrected for its size", "program": "VASP 6.6.1, with our DFT code for the band gap and the permittivities, and pydefect 0.10.1 for the correction"}, "notes": ["Only the nearest neighbours are listed, so longer bonds may be left out.", "In such a compound of Bi and Mo, HSE06's gap may be too wide as well as too narrow, and the levels' depths err with it.", "The remaining notes are on the crystal's structure and ground state.", "With spin–orbit coupling a gap in r²SCAN is usually too narrow, so it needn't be nearer the real one than the gap without."], "caution": "Some of these results are doubtful; see the notes after them.", "values": {"host_band_gap_eV": 3.96, "stable_charges": null, "transition_levels": [{"charges": "+3/+2", "above_valence_band_eV": 0.91, "below_conduction_band_eV": 3.05}, {"charges": "+2/-1", "above_valence_band_eV": null, "below_conduction_band_eV": null}]}, "structure": {"cell": {"a": 17.058, "b": 11.62, "c": 5.37, "beta": 104.87}, "sites": [["Bi", "4e", 0, 0.1601, 0.25], ["Bi", "8f", 0.1563, 0.3822, 0.4352], ["In", "4e", 0, 0.5937, 0.25], ["Mo", "8f", 0.1683, 0.1276, 0.9274], ["O", "8f", 0.0516, 0.2921, 0.5255], ["O", "8f", 0.0854, 0.477, 0.0869], ["O", "8f", 0.0957, 0.0428, 0.7197], ["O", "8f", 0.1159, 0.2146, 0.118], ["O", "8f", 0.2163, 0.2126, 0.7381], ["O", "8f", 0.2466, 0.045, 0.1326]], "relaxed_in": "r²SCAN", "starting_structure": "a guess, made by putting other elements into another crystal's structure, and relaxing or resizing it with learned potentials"}, "ground_state": {"method": "r²SCAN", "program": "our DFT code", "energy_above_hull_meV_per_atom": 0, "magnetic_order": "none"}, "notes_on_the_results": {"notes": ["Charges from +3 to −1 were calculated, in a supercell of 72 atoms whose images lie 10.6 Å apart. There, at one mean-value k-point, away from Γ, VASP relaxed 21 defect structures with PBEsol, and then, with r²SCAN, the best at each charge that the defect held. A relaxation stops, often at its first step in the second functional, once it is predicted to gain under 4 meV more in the first or 8 meV in the second, and that gain is counted. One that runs out of steps may have up to 50 meV left. The size correction (after Kumagai and Oba) uses a static permittivity of 21 to 27 by axis. Of three sites it is on the one that is lowest at a charge of −1, by 0.09 and 0.20 eV in PBEsol. Its other charges were started only there, and on another site its levels may differ. Of the six sites that O has, only three were calculated.", "VASP then ran HSE06 on six of the defect's structures and on the perfect cell, with the atoms held. Those are the states that were stable in r²SCAN or might become so, and the hybrid hasn't tested any other charge. The valence-band top is the perfect cell's highest level, moved by r²SCAN's step from its k-point to the true top, and the gap of 4.0 eV is HSE06's by our DFT code. These values leave out spin–orbit coupling, which narrows the ground state's gap by 0.15 eV.", "The study in r²SCAN has these doubts. The closed shell at a charge of +1 came out unstable beside a stable open one, from whose structure it wasn't started. So a lower form or spin of it may have been missed, and its energy and levels aren't settled. The hybrid ran only on its structures, so a level beside a charge of +1 isn't settled here either.", "As the Fermi level rises through the gap, the defect's charge seems to go from +3 to +2, then −1. (+3/+2) lies 0.91 eV above the valence-band top and 3.05 eV below the conduction-band bottom. (+2/−1) isn't settled, and came out 1.42 eV above the valence-band top and 2.54 eV below the conduction-band bottom. It takes more than one electron at once (negative U), and there the charge +1 lies 0.27 eV higher and 0 lies 0.38 eV higher.", "Counting from the valence-band top, the study from r²SCAN's energies, in the same gap, has (+3/+2) at 0.82 eV; (+2/−1) at 1.35 eV. Not all of that study's levels are settled.", "At a charge of −1, it has 2 In at 2.15 to 2.27 Å and 2 Bi at 2.18 to 2.22 Å, where O had 2 In at 2.17 to 2.32 Å and 2 Bi at 2.24 to 2.30 Å. At a charge of +2, with one unpaired electron and 79% of the atoms' spin on one N and one O, it has 1 O at 1.36 Å, 1 In at 2.30 Å and 1 Bi at 2.32 Å, where O had 2 In at 2.17 to 2.32 Å and 2 Bi at 2.24 to 2.30 Å (of which 1 Bi is now 2.50 Å away and 1 In is now 2.95 Å away), and one O atom has moved 1.4 Å towards the defect's site. At a charge of +3, it has 1 O at 1.25 Å and 2 Bi at 2.38 to 2.49 Å, where O had 2 In at 2.17 to 2.32 Å and 2 Bi at 2.24 to 2.30 Å (of which 2 In are now 2.95 to 3.30 Å away), and lies 0.9 Å off the site, and one O atom has moved 1.1 Å towards the defect's site.", "At a charge of +3, HSE06 leaves a force of 1.6 eV/Å, net of any in the perfect cell, on an atom, so that state might gain up to some tenths of an eV by relaxing.", "The remaining notes are on the crystal's structure and ground state.", "The ground state's band edges weren't searched for again with spin–orbit coupling, so its gap with that may be too wide.", "Without spin–orbit coupling, a wide gap in r²SCAN of an oxide of Bi is typically within about 10% of the measured edge of absorption."], "on_the_method": {"known_error": "Only two deep acceptors' levels were checked, which were 0.06 and 0.13 eV deeper than measured."}}, "run_times": {"this_property": ["Our DFT code, r²SCAN single point (36 atoms, 24 k-points): 15 s on 4 vCPUs (AMD EPYC).", "Our DFT code, r²SCAN single point (36 atoms, 105 k-points): 13 s on 16 vCPUs (AMD EPYC).", "Our DFT code, HSE06 single point with band energies (36 atoms, 12 k-points, bands at 4 k-points): 4.5 min on 16 vCPUs (Intel Xeon).", "Our DFT code, r²SCAN single point with band energies (36 atoms, 45 k-points, bands at 4 k-points): 21 s on 16 vCPUs (Intel Xeon).", "Our DFT code, r²SCAN DFPT Γ-point phonons, permittivity and Born charges with their ground state (36 atoms, 24 k-points, further k-points of its own for the field's response): 4.0 min on 16 vCPUs (Intel Xeon).", "pydefect, finite-size charge corrections, 35 runs: 2 to 3 s each on 4 vCPUs, summing to 83 s.", "Its runs, timed or not, include those on the perfect crystal, and the semilocal search for the defect's structures."]}}